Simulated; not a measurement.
{"formula": "Zr3PdPtAuZn3", "space_group": "P-6", "property": "Mössbauer parameters", "of": {"nucleus": "197Au"}, "method": {"name": "r²SCAN", "program": "dft", "known_error": "Those of linear gold(I) were 11 to 38% too small, and those of square-planar gold(III) up to 1.9 mm/s off, most of all where the measured one is near zero."}, "notes": ["Spin–orbit coupling is left out, which can move the gradients at and beside Pt and Au. In our tests it moved some heavy elements' by next to nothing, and Bi's in Bi₂Se₃ by over half.", "The line was fitted to shifts from −1.47 to +2.45 mm/s, so one outside that range may be further off."], "values": {"sites": {"Au": {"isomer_shift_mm_per_s": null, "quadrupole_splitting_mm_per_s": 2.1, "Vzz_1e21_V_per_m2": 19.8, "asymmetry": 0, "Vzz_axis": "along c"}}}, "structure": {"cell": {"a": 7.266, "c": 3.457}, "sites": [["Zr", "3j", 0.068, 0.3362, 0], ["Pd", "1b", 0, 0, 0.5], ["Pt", "1d", "1/3", "2/3", 0.5], ["Au", "1e", "2/3", "1/3", 0], ["Zn", "3k", 0.3914, 0.3299, 0.5]], "relaxed_in": "r²SCAN", "starting_structure": "a calculated one from the Open Quantum Materials Database"}, "ground_state": {"method": "r²SCAN", "program": "dft", "energy_above_hull_meV_per_atom": 7, "magnetic_order": "none"}, "notes_on_the_results": {"notes": ["The parameters are for atoms at rest. Velocities are for the γ ray of 77.3 keV. The splitting has the sign of eQVzz, for the ground level's tabulated quadrupole moment Q of +547 mb (Stone, IAEA, INDC(NDS)-0833, 2021).", "At Au the isomer shift comes out as +5.06 mm/s.", "By Löwdin's projections in the DFT code, Au's d orbitals hold 9.64 electrons, and dxy + dx²−y² − (dxz + dyz)/2 − dz² is −0.07, with z along the axis of Vzz. These counts move charge from anions to cations, so they compare only between sites with like neighbours, and to about 0.03 electron. A positive imbalance makes Vzz more positive, but uneven p orbitals, which aren't counted, often outweigh it.", "The isomer shift is against a source in Pt, from the density at the nucleus by a straight line that is fitted to the measured shifts of 12 sites. It misses those by nearly a fifth of their range, so the shift isn't given as a value."]}, "run_times": {"this_property": ["r²SCAN single point with electric field gradients (9 atoms, 3,456 k-points): 83 s on 4 vCPUs (Intel Xeon).", "r²SCAN single point with electric field gradients on a coarser k-mesh as a check (9 atoms, 1,350 k-points): 1.8 min on 4 vCPUs (Intel Xeon).", "r²SCAN single point (9 atoms, 686 k-points): 35 s on 4 vCPUs (AMD EPYC).", "Together these used 15 vCPU-minutes."]}}